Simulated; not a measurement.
{"formula": "C4H10Cl2CuN2O4", "space_group": "C2/c", "property": "orbital make-up of the electronic states", "method": {"name": "r²SCAN+rVV10, with Löwdin's projections of the states", "program": "our DFT code", "known_error": "In our tests on 61 crystals, our DFT code and VASP agreed within 0.05 eV on a centre and 1 point on a share nine times in ten, but another choice of orbitals often changes a share by 10 to 60% of itself, and typically moves a centre by 0.1 eV, or by 0.3 for an early metal's d and 0.7 for a metal's p."}, "notes": ["Our DFT code projects the states on free atoms' orbitals, made orthogonal by Löwdin's method, and our own script averages over energy, so counts and shares are approximate.", "A shell's centre is the mean energy of the middle 80% of its filled states, over all its element's atoms, and its marks are the means around their 10% and 90% points. Its count includes its share of the bonds, so a formally empty shell has one too.", "Energies are from the valence-band top, and states are counted down to −12 eV. A shell may have gaps between its marks, so its centre is a mean and needn't be a level. Weight in a distant band can pull a mark far out, and the centre too.", "The shares of the highest filled and the lowest empty state are means over any states that are degenerate with them. Those within 0.3 eV can differ, since a flatter band nearby can outweigh that state.", "The rest of the states lies in shells that aren't named, such as most elements' outer s, or in no orbital, as between the atoms. Most metals' empty p shells aren't projected on, so their neighbours' counts and shares take in part of that weight.", "The remaining notes are on the crystal's structure and ground state.", "r²SCAN binds monovalent Cu in oxides too weakly against divalent Cu and the metal, by about 0.1 eV for each Cu atom in our test against measurement. So it makes Cu₂O unstable against CuO and Cu, though the real one is stable. r²SCAN binds monovalent Cu in halides too weakly against divalent Cu and the metal, by 0.3 to 0.5 eV for each Cu atom in our tests against measurement. So it makes the real CuCl, CuBr and CuI unstable, and halides with less Cu too stable.", "Without a U, the gap in r²SCAN+rVV10 of a compound with moments on an open d shell can be several times too narrow.", "r²SCAN+rVV10 can choose the wrong magnetic order, or give one to a crystal that really has none."], "caution": "Some of these results are doubtful; see the notes after them.", "values": {"filled_shells": {"N 2p": {"electrons_per_atom": 3.6, "centre_eV": -5.47, "lower_mark_eV": -10.0, "upper_mark_eV": -0.9}, "H 1s": {"electrons_per_atom": 0.5, "centre_eV": -6.44, "lower_mark_eV": -8.8, "upper_mark_eV": -2.3}, "Cu 3d": {"electrons_per_atom": 9.3, "centre_eV": -1.86, "lower_mark_eV": -3.8, "upper_mark_eV": -0.4}, "C 2p": {"electrons_per_atom": 2.3, "centre_eV": -5.97, "lower_mark_eV": -8.9, "upper_mark_eV": -2.8}, "O 2p": {"electrons_per_atom": 4.9, "centre_eV": -4.13, "lower_mark_eV": -8.1, "upper_mark_eV": -1.1}, "Cl 3p": {"electrons_per_atom": 5.6, "centre_eV": -1.66, "lower_mark_eV": -3.4, "upper_mark_eV": -0.5}}, "shares_within_0.3_eV_of_the_valence_band_top_percent": {"Cl 3p": 44, "Cu 3d": 39, "O 2p": 11, "N 2p": 1, "C 2p": 1, "the rest": 3}, "shares_within_0.3_eV_of_the_conduction_band_bottom_percent": {"Cu 3d": 61, "Cl 3p": 21, "O 2p": 12, "H 1s": 1, "the rest": 5}, "shares_of_the_highest_filled_state_percent": {"Cl 3p": 54, "Cu 3d": 28, "O 2p": 12, "N 2p": 2, "C 2p": 1, "the rest": 3}, "shares_of_the_lowest_empty_state_percent": {"Cu 3d": 61, "Cl 3p": 21, "O 2p": 11, "H 1s": 1, "the rest": 5}}, "structure": {"cell": {"a": 20.657, "b": 3.892, "c": 15.206, "beta": 132.71}, "sites": [["N", "8f", 0.0449, 0.1281, 0.4708], ["H", "8f", 0.0194, 0.2813, 0.6503], ["H", "8f", 0.0793, 0.2122, 0.4485], ["H", "8f", 0.0827, 0.0918, 0.1982], ["H", "8f", 0.1995, 0.3965, 0.1132], ["H", "8f", 0.2157, 0.3374, 0.8041], ["Cu", "4c", 0.25, 0.25, 0], ["C", "8f", 0.0342, 0.0685, 0.6193], ["C", "8f", 0.078, 0.2065, 0.5792], ["O", "8f", 0.1453, 0.3898, 0.6494], ["O", "8f", 0.2337, 0.2235, 0.1118], ["Cl", "8f", 0.1321, 0.4038, 0.3774]], "relaxed_in": "r²SCAN+rVV10", "starting_structure": "a measured one from the Crystallography Open Database"}, "ground_state": {"method": "r²SCAN+rVV10", "program": "our DFT code", "energy_above_hull_meV_per_atom": 123, "magnetic_order": "antiferromagnetic"}, "notes_on_the_results": {"notes": ["What a shell has below the lowest energy that is counted, as in the 2s bands of N, O and F, is left out, so its count can be short. That limit may run through a band here, so the marks and centres of N 2p may depend on it."]}, "run_times": {"this_property": ["Our DFT code, r²SCAN+rVV10 single point with density of states (92 atoms, 36 k-points, 240-point k-mesh for the density of states, spin-polarised): 7.9 min on 16 vCPUs (AMD EPYC)."]}}